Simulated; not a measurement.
{"fragment": "Mo(CH2CHCH2)Cp(CO)2", "formula": "MoC10H10O2", "covered_by": "H*, 18 in the cell, or 10.8 a nm²", "abbreviations": {"Cp": "cyclopentadienyl, C5H5"}, "face": "Mo(321)", "about": "Part of a network of reactions for the thermal atomic layer deposition of Mo on itself. The slab was cut from the crystal at rev-vdW-DF2's lattice (a = 3.149 Å), and is 8.2 Å thick, with its lowest 45% of atoms held. It has narrow (110) terraces, between close-packed steps. In rev-vdW-DF2's tests of this slab with Cl, CO and an adatom, a finer k-mesh than the energies' moved an energy of adsorption by up to 0.02 eV (0.9%), a wider cell (where the site was the same) by 0.010 eV (0.5%), and more held layers by 0.007 eV (0.4%), where the percentages are of those energies' mean size.", "method": "Plane-wave PAW DFT in our DFT code. rev-vdW-DF2 made the structures and vibrations, from starts that learned potentials proposed, and r²SCAN+rVV10, optB88-vdW and RPBE are single points on those structures. optB88-vdW is close kin to rev-vdW-DF2, so their agreement shows little. RPBE has no dispersion, so it binds large fragments too weakly, to the slab and to each other. A star marks what is adsorbed. Energies are electronic, with no zero-point energy unless they say so. PET-MAD ran with D3 dispersion. The slab is Mo99, with its lowest 45 atoms held, in a cell of 1.67 nm² by 25 Å, with a dipole correction. Its k-mesh is 2×2 shifted for structures and 2×2 shifted for energies, which are extrapolated from a Gaussian smearing of 0.2 eV. Each energy had a search for lower electronic states. rev-vdW-DF2's also tested for a magnet, and the other methods have spin only where it found one. In a bond or a structure the slab's atoms are marked (s) and the layer's (l), and z is from the slab's highest atom under the layer alone. Atoms count as bonded within 1.22 times the sum of their covalent radii plus 0.1 Å, and hollows of different stacking aren't told apart. Wavenumbers are with the slab held still, so by the reduced mass the stretch of a bond to one of its atoms is too low, by up to about half where that atom is much the lighter. The layer is held still too, so the stretch of a heavy atom's bond to one of its light atoms can be several times too low. The layer's copies are spectators, and whatever the equation names is added to them. Every structure has that same count, which stay whole on the slab but are arranged anew, and its energy is taken against the layer alone, as its own search arranged it, which needn't be the lowest way. What is added can squeeze the spectators into the rest of a small cell, which can cost more than on a wide face at this coverage. Only a metal atom that is added, bare or in a complex, may bond to spectators, and not if one of its ligands is their like. Any other bond to one counts as another species, and so as another step. Whether such a layer would form, or last at a process's temperature, isn't tested here.", "the_layer_alone_in_rev-vdW-DF2": {"copies_by_their_bonds": {"H to 2 Mo": 9, "H to 3 Mo": 9}}, "known_errors": ["Against 9 binding energies of H, O and small molecules on Ru, Rh and Ir, derived from measurements, the mean absolute error was 0.33 eV (29% of the mean size) in rev-vdW-DF2, 0.49 (43%) in r²SCAN+rVV10, 0.33 (29%) in optB88-vdW and 0.29 (25%) in RPBE. In rev-vdW-DF2, all of them were too strong. RPBE's error is mostly that of NH₃ and two alkanes, which it binds too weakly or not at all. In rev-vdW-DF2, 7 differences between them of over 0.2 eV (0.61 on average) were 25% off, and 100% had the right sign. So rev-vdW-DF2 missed our pass mark (0.2 eV and 25%, with differences under 50% off and 85% right in sign). Trends between faces are barely tested. No measured case had a halogen, a precursor or a large ligand, or was on Mo or a compound.", "In all 26 whole reactions that were checked against tabulated enthalpies (of metal halides, carbonyls and RuO₄), all four methods put the way from the gaseous precursor to the film too far uphill, by a mean 1.6 to 1.9 eV a molecule (47% to 57% of the mean size). Their spread doesn't show this error, and how it's shared among the steps is unknown.", "That check is of clean faces. Among spectators only two values were checked, water's binding among O on Ru and CO's barrier to burning among O on Rh (with 0.44 of a layer, against the measured 0.5), and the mean absolute error was 0.18 eV (20% of the mean size) in rev-vdW-DF2, 0.33 (37%) in r²SCAN+rVV10, 0.18 (21%) in optB88-vdW and 0.27 (30%) in RPBE. These are too few for a pass.", "A lower arrangement may exist. A fragment that is no step's reactant has seldom had such a start.", "Of 161 random states and tops on covered faces, a search twice as long from another seed found one lower by over 0.1 eV for 29 (18%), by 1.12 eV at most, and only a higher one for 25. It found one for 1 of the 2 that had none.", "In 14 random cases with no spin in the narrower cells, VASP's r²SCAN+rVV10 gave the saddles' heights over their two ends within 0.008 eV of this program's on average (1.0% of their mean size), and 0.04 eV at worst."], "search": "The learned potential PET-MAD relaxed 56 starts, and then 32 changes to the lowest. The starts brought the free molecule down onto the layer or into a hole in it, or took its poses from the clean face, so a lower form may lie behind a barrier. One more had DFT's state on the clean face, held while the spectators settled. Some were set aside, as it broke up (4 starts). Another learned potential relaxed the lowest again. DFT relaxed 5 of the proposed structures.", "reaction": "Mo(CH2CHCH2)Cp(CO)2(g) → Mo(CH2CHCH2)Cp(CO)2*", "its_energy_eV": {"covered": {"r²SCAN+rVV10": -3.57, "optB88-vdW": -2.3, "RPBE": 0.74, "signs": "differ, but only by RPBE's"}, "clean": {"rev-vdW-DF2": -5.69, "r²SCAN+rVV10": -6.36, "optB88-vdW": -5.18, "RPBE": -2.35}}, "rise_from_the_clean_face_eV": {"r²SCAN+rVV10": 2.79, "optB88-vdW": 2.87, "RPBE": 3.09, "signs": "agree"}, "entrance": "PET-MAD pressed the molecule through the layer onto the slab and lifted it off in several ways, and DFT relaxed only the highest point of the lowest one or two, with the height of its centre held and springs that keep its bonds from stretching far, which can raise it. A point whose layer then moved by over 0.8 Å is passed over, so the easiest way in may be lower. It lay 2.3 Å from the slab, and at -0.33 eV against the free molecule in rev-vdW-DF2. So no clear barrier over the gas was seen, but the potential may hide one further in. The layer moved by up to 0.3 Å in that relaxation, so a point further in may lie higher.", "in_rev-vdW-DF2": {"bonded": "Mo to 6 Mo; C to 3 Mo (×3); H to 1 Mo (×3); C to 1 Mo (×5); C to 2 Mo (×2); O to 1 Mo (×2)", "bonded_on_the_clean_face": "Mo to 6 Mo; C to 3 Mo (×3); H to 1 Mo (×3); C to 1 Mo (×6); C to 2 Mo; O to 1 Mo (×2)", "bonds_to_the_slab_Å": {"Mo1–Mo(s)": [2.56, 2.66, 2.92, 2.95, 3.01, 3.18], "C2–Mo(s)": [2.24, 2.3, 2.36], "H3–Mo(s)": [2.11], "H4–Mo(s)": [1.94], "C5–Mo(s)": [2.56], "C7–Mo(s)": [2.62], "H9–Mo(s)": [2.11], "C10–Mo(s)": [2.47, 2.66], "C12–Mo(s)": [2.4], "C14–Mo(s)": [2.36], "C16–Mo(s)": [2.29], "C18–Mo(s)": [2.4, 2.55], "C20–Mo(s)": [2.1, 2.23, 2.3], "O21–Mo(s)": [2.14], "C22–Mo(s)": [2.24, 2.31, 2.67], "O23–Mo(s)": [2.21]}, "own_bonds_Å": {"C2–H4": 1.2, "Mo1–C5": 2.42, "C2–C5": 1.48, "Mo1–C7": 2.22, "C5–C7": 1.44, "C10–C12": 1.43, "C12–C14": 1.42, "Mo1–C16": 2.58, "C14–C16": 1.44, "C10–C18": 1.43, "C16–C18": 1.45, "Mo1–C20": 2.21, "C20–O21": 1.3, "Mo1–C22": 2.09, "C22–O23": 1.25}, "bader_charge_e": -2.67, "bader_charges_e": {"Mo1": 0.8, "C2": -0.52, "C5": -0.16, "C7": -0.32, "C10": -0.16, "C12": -0.11, "C14": -0.11, "C16": -0.22, "C18": -0.21, "C20": -0.09, "O21": -1.07, "C22": 0.22, "O23": -1.11}, "work_function_eV": {"the_layer_alone": 5.09, "with_it": 4.21}, "wavenumbers_cm-1": "113 119 135 157 167 182 197 198 224 240 256 281 288 299 308 318 323 354 368 375 385 405 418 461 495 553 566 568 661 687 768 781 787 797 818 870 899 903 934 962 987 997 1023 1047 1056 1080 1090 1124 1150 1213 1224 1296 1310 1343 1379 1386 1394 1396 1401 1838 2488 2628 2859 3011 3027 3070 3130 3146 3167", "to_the_nearest_spectators_Å": ["H3–H(l) 2.04", "H3–H(l) 2.15", "H11–H(l) 2.16"], "structure_Å": "Mo1 0.00 0.00 0.76; C2 -3.17 -1.23 0.51; H3 -4.16 -1.34 1.04; H4 -2.82 -2.37 0.39; C5 -2.20 -0.68 1.49; H6 -2.62 0.03 2.21; C7 -1.11 -1.52 1.92; H8 -0.79 -1.39 2.96; H9 -1.30 -2.64 1.76; C10 3.95 -1.78 2.16; H11 5.03 -1.89 2.15; C12 3.02 -2.84 2.37; H13 3.29 -3.90 2.44; C14 1.74 -2.29 2.58; H15 0.86 -2.85 2.88; C16 1.82 -0.87 2.37; H17 1.10 -0.10 2.71; C18 3.22 -0.55 2.14; H19 3.62 0.47 2.16; C20 1.65 1.41 0.34; O21 2.25 2.18 1.19; C22 -1.05 1.75 1.21; O23 -1.78 2.39 2.00; Mo(s) 1.96 0.44 -1.49; Mo(s) -0.35 -0.95 -1.60; Mo(s) -0.20 2.12 -0.83; Mo(s) -2.45 0.57 -0.73; Mo(s) -0.21 -3.08 0.02; Mo(s) 2.28 -1.82 0.34; Mo(s) -2.73 -2.30 -1.55; Mo(s) -4.86 -0.63 -0.82; Mo(s) 4.50 -0.42 -0.06; Mo(s) 2.22 3.34 -0.62; Mo(s) -2.00 3.58 0.15; H(l) -5.50 -2.36 -0.12; H(l) -5.08 0.58 0.73; H(l) 6.19 -0.70 0.78"}, "doubts": ["Some of these results are doubtful; see the notes after them."], "notes_on_the_results": {"doubts": ["Mo(CH2CHCH2)Cp(CO)2* has a ring that lies on the surface, and holds its Mo by only one carbon, so it's well on the way to splitting.", "Mo(CH2CHCH2)Cp(CO)2* on the clean face has a ring that lies on the slab, and holds its Mo by only one carbon, so it's well on the way to splitting.", "In rev-vdW-DF2 1 of 5 starts of Mo(CH2CHCH2)Cp(CO)2* on the clean face didn't stay as they were. The lowest of those became MoCp(CO)2* + CH2CHCH2*, 0.60 eV above the given state, which may be short-lived."]}, "run_times": ["a search for a fragment's layers with the learned potential PET-MAD (139 atoms): 1,909 s on 16 vCPUs (AMD EPYC).", "anneals by molecular dynamics, and relaxations with a learned potential, and not DFT (117 atoms): 124 s on one shared H100.", "relaxations with a learned potential, and not DFT, 2 runs (117 to 140 atoms): 1 to 2 s each on one shared H100.", "rev-vdW-DF2 relaxation of a slab in our DFT code, 9 runs (117 to 140 atoms): 101 to 1,882 s each on 16 vCPUs (AMD EPYC, Intel Xeon).", "rev-vdW-DF2 single point on a slab in our DFT code, with a search for lower electronic states, 8 runs (117 to 140 atoms): 66 to 1,662 s each on 16 vCPUs (AMD EPYC, Intel Xeon).", "a search for a fragment's poses with the learned potential PET-MAD (122 atoms): 4,320 s on 16 vCPUs (Intel Xeon).", "a search for a fragment's poses among spectators with the learned potential PET-MAD (140 atoms): 3,074 s on 16 vCPUs (Intel Xeon).", "a search for spectators' places around a held fragment with the learned potential PET-MAD (140 atoms): 174 s on 16 vCPUs (AMD EPYC).", "r²SCAN+rVV10 single point on a slab in our DFT code, with a search for lower electronic states, 4 runs (117 to 140 atoms): 300 to 363 s each on 16 vCPUs (AMD EPYC).", "optB88-vdW single point on a slab in our DFT code, with a search for lower electronic states, 4 runs (117 to 140 atoms): 72 to 267 s each on 16 vCPUs (AMD EPYC, Intel Xeon).", "RPBE single point on a slab in our DFT code, with a search for lower electronic states, 4 runs (117 to 140 atoms): 68 to 127 s each on 16 vCPUs (Intel Xeon).", "rev-vdW-DF2 force constants of an adsorbate by finite differences in our DFT code, 4 runs (140 atoms): 1,067 to 2,541 s each on 16 vCPUs (AMD EPYC, Intel Xeon).", "rev-vdW-DF2 relaxation with a molecule's height held in our DFT code, with the learned potential PET-MAD choosing the steps, 2 runs (140 atoms): 355 to 819 s each on 16 vCPUs (AMD EPYC, Intel Xeon)."]}